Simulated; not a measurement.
{"formula": "Rb4MgF6", "space_group": "R-3c", "property": "orbital make-up of the electronic states", "method": {"name": "r²SCAN, with Löwdin's projections of the states", "program": "our DFT code", "known_error": "In our tests on 61 crystals, our DFT code and VASP agreed within 0.05 eV on a centre and 1 point on a share nine times in ten, but another choice of orbitals often changes a share by 10 to 60% of itself, and typically moves a centre by 0.1 eV, or by 0.3 for an early metal's d and 0.7 for a metal's p."}, "notes": ["Our DFT code projects the states on free atoms' orbitals, made orthogonal by Löwdin's method, and our own script averages over energy, so counts and shares are approximate.", "A shell's centre is the mean energy of the middle 80% of its filled states, over all its element's atoms, and its marks are the means around their 10% and 90% points. Its count includes its share of the bonds, so a formally empty shell has one too.", "What a shell has below the lowest energy that is counted, as in the 2s bands of N, O and F, is left out, so its count can be short.", "Energies are from the valence-band top, and states are counted down to −12 eV, or −17 for Rb 4p. A shell may have gaps between its marks, so its centre is a mean and needn't be a level. Weight in a distant band can pull a mark far out, and the centre too.", "The shares of the highest filled and the lowest empty state are means over any states that are degenerate with them. Those within 0.3 eV can differ, since a flatter band nearby can outweigh that state.", "These states are calculated without spin–orbit coupling, which would split Rb 4p.", "The remaining notes are on the crystal's structure and ground state.", "The gap of a halide in r²SCAN is typically 25 to 35% too narrow, by our tests."], "caution": "Some of these results are doubtful; see the notes after them.", "values": {"filled_shells": {"Rb 4p": {"electrons_per_atom": 6.0, "centre_eV": -7.25, "lower_mark_eV": -7.6, "upper_mark_eV": -7.0}, "F 2p": {"electrons_per_atom": 5.8, "centre_eV": -0.64, "lower_mark_eV": -1.6, "upper_mark_eV": -0.1}}, "shares_within_0.3_eV_of_the_valence_band_top_percent": {"F 2p": 98, "the rest": 2}, "shares_within_0.3_eV_of_the_conduction_band_bottom_percent": {"F 2p": 2, "the rest": 98}, "shares_of_the_highest_filled_state_percent": {"F 2p": 95, "the rest": 5}, "shares_of_the_lowest_empty_state_percent": {"the rest": 100}}, "structure": {"cell": {"a": 10.404, "c": 13.243}, "sites": [["Rb", "6a", 0, 0, 0.25], ["Rb", "18e", 0.3623, 0, 0.25], ["Mg", "6b", 0, 0, 0], ["F", "36f", 0.0187, 0.1674, 0.4114]], "relaxed_in": "r²SCAN", "starting_structure": "a calculated one from the Alexandria database"}, "ground_state": {"method": "r²SCAN", "program": "our DFT code", "energy_above_hull_meV_per_atom": 27, "magnetic_order": "none"}, "notes_on_the_results": {"notes": ["The highest energy at which Rb 4p holds most of the states is −6.90 eV, and the next band begins 4.70 eV above that.", "The rest of the states lies in shells that aren't named, such as most elements' outer s, or in no orbital, as between the atoms. At the conduction-band bottom it is so large that the named shells are a poor description. Most metals' empty p shells aren't projected on, so their neighbours' counts and shares take in part of that weight."]}, "run_times": {"this_property": ["Our DFT code, r²SCAN single point with density of states (22 atoms, 4×4×4 k-mesh, 8×8×8 k-mesh for the density of states): 16 s on 16 vCPUs (AMD EPYC)."]}}